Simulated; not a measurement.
{"formula": "K3SbS4", "space_group": "Cmc2_1", "property": "electric field gradients and quadrupole couplings", "method": {"name": "r²SCAN+rVV10", "program": "dft", "known_error": "In our tests on 74 crystals, 83 quadrupole couplings of various elements lay typically 10% from the measured ones, and within 25% four times in five, though small ones can be far off."}, "notes": ["The gradients are for atoms at rest. Vzz is the tensor's principal value of largest size. A coupling is the size of eQVzz/h, for the isotope's tabulated quadrupole moment Q (Stone, IAEA, INDC(NDS)-0833, 2021). A site's number counts its element's sites in the structure's order.", "Spin–orbit coupling is left out, which can move the gradients at and beside Sb. In our tests it moved some heavy elements' by next to nothing, and Bi's in Bi₂Se₃ by over half.", "The remaining notes are on the crystal's structure and ground state.", "The gap in r²SCAN+rVV10 is typically 20 to 30% too narrow, by our tests."], "caution": "Some of these results are doubtful; see the notes after them.", "structure": {"cell": {"a": 10.585, "b": 11.229, "c": 7.64}, "sites": [["K", "4a", 0, 0.2026, 0], ["K", "8b", 0.2235, 0.4698, 0.0091], ["Sb", "4a", 0, 0.2552, 0.5009], ["S", "4a", 0, 0.07, 0.356], ["S", "4a", 0, 0.4106, 0.294], ["S", "8b", 0.1808, 0.2707, 0.6776]], "relaxed_in": "r²SCAN+rVV10", "starting_structure": "a measured one from the Crystallography Open Database"}, "values": {"sites": {"K1": {"Vzz_1e21_V_per_m2": -2.25, "asymmetry": 0.17, "isotope": "39K", "quadrupole_coupling_size_MHz": 3.28, "highest_NQR_line_MHz": 1.65}, "K2": {"Vzz_1e21_V_per_m2": -2.21, "asymmetry": 0.26, "isotope": "39K", "quadrupole_coupling_size_MHz": 3.22, "highest_NQR_line_MHz": 1.63}, "Sb": {"Vzz_1e21_V_per_m2": 1.16, "asymmetry": 0.9, "Vzz_axis": "at 90° to its shortest bond (to S)", "isotope": "121Sb", "quadrupole_coupling_size_MHz": 15.2, "highest_NQR_line_MHz": 4.09}, "S1": {"Vzz_1e21_V_per_m2": 19.9, "asymmetry": 0.05, "isotope": "33S", "quadrupole_coupling_size_MHz": 33.4, "highest_NQR_line_MHz": 16.7}, "S2": {"Vzz_1e21_V_per_m2": 19.6, "asymmetry": 0.06, "isotope": "33S", "quadrupole_coupling_size_MHz": 32.9, "highest_NQR_line_MHz": 16.5}, "S3": {"Vzz_1e21_V_per_m2": 19.9, "asymmetry": 0.03, "isotope": "33S", "quadrupole_coupling_size_MHz": 33.5, "highest_NQR_line_MHz": 16.7}}}, "ground_state": {"method": "r²SCAN+rVV10", "program": "dft", "energy_above_hull_meV_per_atom": 0, "magnetic_order": "none"}, "notes_on_the_results": {"notes": ["By Löwdin's projections, Sb's p orbital along the axis of Vzz holds 0.84 electrons, and the two across it 0.84 each on average. These counts move charge from anions to cations, so they compare only between sites with like neighbours, and to about 0.03 electron. In our tests an imbalance of under 0.2 electron followed the gradient poorly.", "Where the asymmetry is near 1, Vzz's sign and axis say little."]}, "run_times": {"this_property": ["r²SCAN+rVV10 single point with electric field gradients (16 atoms, 96 k-points): 14 s on 16 vCPUs (AMD EPYC).", "r²SCAN+rVV10 single point (16 atoms, 96 k-points): 16 s on 16 vCPUs (AMD EPYC).", "Together these used 8.0 vCPU-minutes."]}}